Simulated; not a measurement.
{"formula": "ErBO3", "space_group": "C2/c", "property": "band gap under pressure", "method": {"name": "r²SCAN, from cells of slightly less and more volume with the shape and atoms relaxed, at 0 K", "program": "our DFT code", "known_error": "In our tests of r²SCAN on nine mostly stiff crystals without moments, the gap's dE/d ln V was on average 1.0 eV from the measured one and its dE/dP 7 meV per GPa, though a soft crystal's error per GPa can be many times that; none of those tests used our PAW files with 4f in the core."}, "notes": ["With 4f held in the core, the band edges are those of the other electrons, and the real crystal may have a 4f level between them.", "The remaining notes are on the crystal's structure and ground state.", "Er is calculated as trivalent, with its 4f electrons held in the core, so their moment and levels are left out. Its PAW file is pslibrary's, regenerated with an added f projector that was set by agreement with VASP.", "The gap in r²SCAN is usually too narrow, but the 4f levels that are left out, above all Pr's and Tb's, can really lie inside a wide gap, and make the real one narrower still."], "values": {"gap_slope_with_pressure_meV_per_GPa": 24.6, "gap_slope_with_log_volume_eV": -4.58, "least_direct_gap_slope_with_log_volume_eV": -4.73, "hydrostatic_bulk_modulus_GPa": 186}, "structure": {"cell": {"a": 11.207, "b": 6.481, "c": 9.479, "beta": 112.79}, "sites": [["Er", "4c", 0.25, 0.25, 0], ["Er", "8f", 0.0855, 0.2442, 0.4994], ["B", "4e", 0, 0.8254, 0.25], ["B", "8f", 0.1205, 0.4617, 0.2467], ["O", "4e", 0, 0.3638, 0.25], ["O", "8f", 0.0487, 0.0651, 0.8929], ["O", "8f", 0.1091, 0.3078, 0.7481], ["O", "8f", 0.1256, 0.4078, 0.1011], ["O", "8f", 0.2235, 0.4066, 0.3892]], "relaxed_in": "r²SCAN", "starting_structure": "a measured one from the Crystallography Open Database"}, "ground_state": {"method": "r²SCAN", "program": "our DFT code", "energy_above_hull_meV_per_atom": 0, "band_gap_eV": 6.26, "magnetic_order_without_4f_moments": "none"}, "notes_on_the_results": {"notes": ["With 2% less and more volume (steps of 0.02 in ln V), and the shape and atoms relaxed, the pressure changes by +3.88 and −3.55 GPa, which is a bulk modulus of 186 GPa. Each 1% of volume changes a by 0.40%, b by 0.40% and c by 0.23%, and the angles too.", "The r²SCAN gap changes by +89 meV when squeezed and by −94 meV when stretched, so dE/d ln V is −4.58 eV and dE/dP is 24.6 meV per GPa.", "The least direct gap changes by +93 meV when squeezed and by −96 meV when stretched, so its dE/d ln V is −4.73 eV and its dE/dP is 25.5 meV per GPa."]}, "run_times": {"this_property": ["Our DFT code, r²SCAN relaxation in a fixed cell, 7 runs (30 atoms, 144 k-points): from 24 s (2 steps) to 36 s (5 steps) on 16 vCPUs (AMD EPYC), summing to 3.5 min.", "Our DFT code, r²SCAN single point with band energies, 3 runs (30 atoms, 30 k-points, bands at 58 k-points): 10 to 12 s each on 16 vCPUs (AMD EPYC), summing to 33 s.", "Together these used 64 vCPU-minutes."]}}